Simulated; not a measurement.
{"formula": "C10H9ClN2O6", "space_group": "P-1", "property": "effective masses", "method": {"name": "r²SCAN+rVV10 without spin–orbit coupling or phonons, as the bare bands' conductivity masses, averaged over each edge's carriers at 300 K", "program": "The DFT code and BoltzTraP2 26.3.1"}, "notes": ["A carrier's mass is the harmonic mean over directions.", "The distance to the next band is the least at one k-point, among the states within 0.1 eV of the edge.", "A density-of-states mass gives the effective density of states at 300 K, and can lie under the conductivity mass where a band isn't parabolic.", "Values are capped at 50 mₑ. A heavier mass is only rough, and the interpolation's noise can make it far too light.", "Coordinates of k are in the reciprocal axes of the conventional cell.", "The remaining notes are on the crystal's structure and ground state.", "In a crystal of molecules, the gap in r²SCAN+rVV10 was typically 35 to 45% narrower than by G₀W₀ in our tests."], "caution": "Some of these results are doubtful; see the notes after them.", "structure": {"cell": {"a": 4.543, "b": 10.67, "c": 12.772, "alpha": 68.53, "beta": 87.44, "gamma": 90.54}, "sites": [["C", "2i", 0.0464, 0.1692, 0.1374], ["C", "2i", 0.0419, 0.0256, 0.6979], ["C", "2i", 0.1054, 0.0338, 0.1971], ["C", "2i", 0.155, 0.761, 0.8217], ["C", "2i", 0.1571, 0.5657, 0.1973], ["C", "2i", 0.2254, 0.4474, 0.3012], ["C", "2i", 0.2468, 0.9601, 0.6553], ["C", "2i", 0.3074, 0.8269, 0.7188], ["C", "2i", 0.3562, 0.4869, 0.3915], ["C", "2i", 0.4616, 0.2404, 0.3267], ["H", "2i", -0.0172, 0.6233, 0.2184], ["H", "2i", 0.0326, 0.3805, 0.3353], ["H", "2i", 0.0837, 0.5321, 0.1315], ["H", "2i", 0.1948, 0.6565, 0.871], ["H", "2i", 0.1957, 0.5429, 0.4218], ["H", "2i", 0.352, 0.6316, 0.1648], ["H", "2i", 0.3572, 0.0124, 0.5736], ["H", "2i", 0.4156, 0.3986, 0.4624], ["H", "2i", 0.4487, 0.4479, 0.6428], ["O", "2i", 0.139, 0.2522, 0.6428], ["O", "2i", 0.2368, 0.1893, 0.9612], ["O", "2i", 0.2191, 0.8132, 0.4342], ["O", "2i", 0.2825, 0.3601, 0.0139], ["O", "2i", 0.3068, 0.1804, 0.4105], ["O", "2i", 0.4449, 0.3699, 0.2636], ["N", "2i", 0.0188, 0.8332, 0.3704], ["N", "2i", 0.2013, 0.2448, 0.029], ["Cl", "2i", 0.3503, 0.9431, 0.1507]], "relaxed_in": "r²SCAN+rVV10", "starting_structure": "a measured one from the Crystallography Open Database"}, "values": {"electron_mass_mₑ": 21, "electron_masses_by_direction_mₑ": {"at 23° from [1−10]": 12, "at 22° from [110]": 27, "at 9° from the normal to the ab plane": 47}, "electron_density_of_states_mass_mₑ": 14, "effective_density_of_conduction_states_at_300_K_per_cm3": 1.3e+21, "conduction_bottom_at": "Γ", "distance_to_the_next_conduction_band_eV": 0.0, "hole_mass_mₑ": 5.3, "hole_masses_by_direction_mₑ": {"along a": 1.8, "at 19° from b": "over 50", "at 19° from the normal to the ab plane": "over 50"}, "hole_density_of_states_mass_mₑ": 7.1, "effective_density_of_valence_states_at_300_K_per_cm3": 4.7e+20, "valence_top_at": "zone-boundary point k = (0.5, −0.5, 0)", "distance_to_the_next_valence_band_eV": 0.01}, "ground_state": {"method": "r²SCAN+rVV10", "program": "dft", "energy_above_hull_meV_per_atom": 486, "magnetic_order": "none"}, "notes_on_the_results": {"notes": ["Holes, whose edge lies at the zone-boundary point k = (0.5, −0.5, 0): 1.79 mₑ along a, 160 at 19° from b and 470 at 19° from the normal to the ab plane, with a harmonic mean of 5.28. Their density-of-states mass, with all bands and valleys, is 7.07 mₑ. At the edge's own wavevector, the next band lies 0.04 eV lower. Among the states within 0.1 eV of the edge, that vertical distance falls to about 0.01 eV.", "HSE06 puts the valence top at zone-boundary point k = (0.5, 0.5, 0.5), so the holes' masses may differ from these."], "on_the_method": {"known_error": "We have no test on crystals of molecules or on bands as narrow as its electrons' and holes', whose masses depend strongly on the functional, and whose real carriers often hop as small polarons."}}, "run_times": {"this_property": ["r²SCAN+rVV10 single point with band energies, 6 runs (56 atoms, 20 k-points): from 12 s (bands at 2 k-points) to 2.0 min (bands at 320 k-points) on 16 vCPUs (Intel Xeon), summing to 6.6 min.", "BoltzTraP2, band interpolation and Boltzmann transport (56 atoms, 10 bands, 518 irreducible k-points): 5 s on 4 vCPUs (Intel Xeon).", "Together these used 1.8 vCPU-hours."]}}